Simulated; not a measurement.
{"fragment": "Al(CH3CH(CH2)CH3)2(Me-amd)", "formula": "AlC12H27N2", "abbreviations": {"CH3CH(CH2)CH3": "isobutyl, C4H9", "Me-amd": "N,N'-dimethylacetamidinate, C4H9N2"}, "face": "θ-CuAl₂(101)", "about": "Part of a network of reactions for the thermal atomic layer deposition of CuAl2 on itself. The slab was cut from the crystal at rev-vdW-DF2's lattice (a = 6.044, c = 4.870 Å), and is 6.3 Å thick, with its lowest 42% of atoms held and Al and Cu outermost. In rev-vdW-DF2 its surface energy is 20% above that of the lowest face that was tried, (001), at chemical potentials midway between those of the film's equilibria with its two neighbouring solids. In rev-vdW-DF2's tests of this slab with Cl, CO and an adatom, a finer k-mesh than the energies' moved an energy of adsorption by up to 0.03 eV (2.5%), a wider cell (where the site was the same) by 0.01 eV (1.1%), and more held layers by 0.11 eV (10.4%), where the percentages are of those energies' mean size. By rev-vdW-DF2's static energies this ending would take up more Al even at the film's Al-poor limit, so a lone fragment here binds to a face that would probably be partly covered. The film is taken to be this form of the crystal, though it may grow in another, or be amorphous.", "method": "Plane-wave PAW DFT. rev-vdW-DF2 made the structures and vibrations, from starts that learned potentials proposed, and r²SCAN+rVV10, optB88-vdW and RPBE are single points on those structures. optB88-vdW is close kin to rev-vdW-DF2, so their agreement shows little, and RPBE has no dispersion, so it binds large fragments too weakly. A star marks what is adsorbed. Each fragment is alone in its cell on a clean face, where a film that grows is crowded and rough. Energies are electronic, with no zero-point energy unless they say so. The slab is Al64Cu32, with its lowest 40 atoms held, in a cell of 1.88 nm² by 25 Å, with a dipole correction. Its k-mesh is 2×2 shifted for structures and 2×2 shifted for energies, which are extrapolated from a Gaussian smearing of 0.2 eV. Each energy had a search for lower electronic states. rev-vdW-DF2's also tested for a magnet, and the other methods have spin only where it found one. Free molecules and solids were relaxed in rev-vdW-DF2 too, in cells and meshes of their own, and each method has one cutoff for them and the slab. Atoms count as bonded within 1.22 times the sum of their covalent radii plus 0.1 Å, and hollows of different stacking aren't told apart. Wavenumbers are with the slab held still, so by the reduced mass the stretch of a bond to one of its atoms is too low, by up to about half where that atom is much the lighter.", "search": "The learned potential PET-MAD relaxed 112 starts, which were made by docking it at random sites. It then tried 96 changes to the lowest. Another learned potential relaxed 144 more starts. DFT relaxed 4 of the proposed structures.", "known_errors": ["Against 9 binding energies of H, O and small molecules on Ru, Rh and Ir, derived from measurements, the mean absolute error was 0.33 eV (29% of the mean size) in rev-vdW-DF2, 0.49 (43%) in r²SCAN+rVV10, 0.33 (29%) in optB88-vdW and 0.29 (25%) in RPBE. In rev-vdW-DF2, all of them were too strong. RPBE's error is mostly that of NH₃ and two alkanes, which it binds too weakly or not at all. In rev-vdW-DF2, 7 differences between them of over 0.2 eV (0.61 on average) were 25% off, and 100% had the right sign. So rev-vdW-DF2 missed our pass mark (0.2 eV and 25%, with differences under 50% off and 85% right in sign). Trends between faces are barely tested. No measured case had a halogen, a precursor or a large ligand, or was on Mo or a compound.", "In all 26 whole reactions that were checked against tabulated enthalpies (of metal halides, carbonyls and RuO₄), all four methods put the way from the gaseous precursor to the film too far uphill, by a mean 1.6 to 1.9 eV a molecule (47% to 57% of the mean size). Their spread doesn't show this error, and how it's shared among the steps is unknown.", "A random 75 early fragments were searched again, about three times as hard and from another seed. In rev-vdW-DF2 that found a state over 0.1 eV lower (3% of a mean formation energy) in 6 of them, by at most 0.8 eV. The larger ones among them had had about 50 to 65 starts on PET-MAD, where later ones have 112."], "first_starts_that_became_something_else_on_PET-MAD": {"Al(CH3CH(CH2)CH3)(Me-amd)* + CH3CH(CH2)CH3*": 15, "Al(Me-amd)* + 2 CH3CH(CH2)CH3*": 1}, "adsorption_energy_eV": {"reaction": "Al(CH3CH(CH2)CH3)2(Me-amd)(g) → Al(CH3CH(CH2)CH3)2(Me-amd)*", "rev-vdW-DF2": -1.59, "r²SCAN+rVV10": -1.79, "optB88-vdW": -1.74, "RPBE": 0.32, "range": "2.11 eV, 155% of their mean size (0.20 eV without RPBE)", "signs": "differ, but only by RPBE's"}, "formation_energy_eV": {"reaction": "Al(solid) + 12 CH4(g) + 2 NH3(g) → Al(CH3CH(CH2)CH3)2(Me-amd)* + 13.5 H2(g)", "rev-vdW-DF2": 6.86, "r²SCAN+rVV10": 7.86, "optB88-vdW": 6.36, "RPBE": 11.15, "range": "4.79 eV, 59% of their mean size (1.50 eV without RPBE)", "signs": "agree"}, "desorption": {"about": "Whole, by detailed balance with an ideal gas, assuming that every collision sticks with no barrier, on 15 sites a nm². It may react sooner. The adsorbate's atoms vibrate harmonically on a rigid slab, with imaginary modes and those under 50 cm⁻¹ raised to that, which understates the entropy of what is loosely bound.", "°C": [200, 300, 400], "rev-vdW-DF2_zero_point_change_on_adsorbing_eV": 0.03, "free_energy_of_adsorption_at_10_Pa_eV": {"rev-vdW-DF2": [0.02, 0.35, 0.67], "r²SCAN+rVV10": [-0.18, 0.14, 0.47], "optB88-vdW": [-0.13, 0.19, 0.52]}, "log10_rate_constant_per_s": {"rev-vdW-DF2": [3.9, 6.7, 8.7], "r²SCAN+rVV10": [1.8, 5.0, 7.2], "optB88-vdW": [2.3, 5.4, 7.5], "range": [2.1, 1.7, 1.5]}, "unbound_at_this_structure_or_too_weakly_bound_for_a_rate_in": ["RPBE"]}, "in_rev-vdW-DF2": {"bonded": "Al to 1 Cu; N to 1 Al", "bonds_to_the_slab_Å": {"Al1–Cu(s)": [2.56], "N32–Al(s)": [1.92]}, "own_bonds_Å": {"Al1–C2": 2.01, "C2–C5": 1.54, "C5–C7": 1.53, "C5–C11": 1.53, "Al1–C15": 2.01, "C15–C18": 1.54, "C18–C20": 1.53, "C18–C24": 1.53, "C28–N32": 1.47, "N32–C33": 1.35, "C33–C34": 1.5, "Al1–N38": 2.0, "C33–N38": 1.33, "N38–C39": 1.47}, "bader_charge_e": -0.3, "bader_charges_e": {"Al1": 2.16, "C2": -0.65, "C5": 0.09, "C7": 0.03, "C11": 0.02, "C15": -0.64, "C18": 0.08, "C20": 0.02, "C24": 0.02, "C28": 0.3, "N32": -1.38, "C33": 1.01, "C34": 0.01, "N38": -1.34, "C39": 0.32}, "work_function_eV": {"clean": 4.58, "with_it": 4.05}, "d_band_centre_of_the_bonded_atoms_when_clean_eV": -3.3, "largest_move_of_a_slab_atom_Å": 0.35, "wavenumbers_cm-1": "32 36 40 53 59 67 73 78 93 99 107 117 130 141 152 164 186 197 201 225 235 242 247 249 277 286 288 301 314 349 373 377 384 399 415 419 517 547 568 606 637 643 661 804 809 823 888 895 929 930 935 938 959 990 993 994 1025 1039 1041 1083 1086 1106 1130 1136 1140 1145 1150 1152 1184 1185 1276 1292 1297 1302 1341 1342 1344 1352 1356 1360 1369 1386 1390 1406 1415 1418 1429 1433 1433 1434 1436 1441 1442 1445 1449 1450 1454 1455 1509 2781 2799 2871 2872 2899 2901 2911 2911 2915 2917 2929 2939 2949 2964 2970 2973 2978 2980 2981 2982 2984 2985 2990 3000 3015 3044 3075", "poses_and_their_eV_above_it_on_the_structures_mesh": [["Al to 1 Cu; N to 1 Al", 0.0], ["Al to 1 Cu; N to 1 Al", 0.02], ["Al to 1 Cu; N to 1 Al", 0.08]], "structure_Å": "Al1 0.00 0.00 2.19; C2 -1.61 1.13 2.59; H3 -1.41 2.15 2.19; H4 -2.41 0.75 1.92; C5 -2.18 1.30 4.02; H6 -2.27 0.31 4.49; C7 -1.25 2.14 4.89; H8 -1.66 2.26 5.91; H9 -0.25 1.70 4.98; H10 -1.13 3.15 4.46; C11 -3.58 1.92 3.98; H12 -3.55 2.91 3.49; H13 -3.99 2.05 4.99; H14 -4.28 1.29 3.40; C15 1.72 0.19 3.21; H16 2.29 -0.75 3.08; H17 1.45 0.22 4.29; C18 2.65 1.37 2.90; H19 2.82 1.40 1.80; C20 4.03 1.19 3.55; H21 3.95 1.17 4.64; H22 4.72 2.02 3.27; H23 4.50 0.25 3.22; C24 2.05 2.72 3.30; H25 2.71 3.55 3.00; H26 1.07 2.89 2.84; H27 1.92 2.77 4.40; C28 2.61 -3.44 2.27; H29 2.61 -4.53 2.15; H30 2.79 -3.19 3.33; H31 3.45 -3.04 1.69; N32 1.37 -2.80 1.80; C33 0.27 -2.87 2.60; C34 0.03 -4.07 3.46; H35 -0.26 -3.79 4.48; H36 0.89 -4.74 3.49; H37 -0.81 -4.65 3.03; N38 -0.60 -1.87 2.56; C39 -1.93 -2.09 3.15; H40 -1.89 -2.07 4.25; H41 -2.36 -3.05 2.84; H42 -2.61 -1.30 2.81; Cu(s) 0.48 0.16 -0.31; Al(s) 1.23 -2.12 0.01"}, "run_times": ["a search for a fragment's poses with the learned potential PET-MAD (138 atoms): 1,999 s on 16 vCPUs (AMD EPYC).", "relaxations with a learned potential, and not DFT (138 atoms): 28 s on one shared H100.", "rev-vdW-DF2 relaxation of a slab, 5 runs (96 to 138 atoms): 142 to 598 s each on 16 vCPUs (AMD EPYC, Intel Xeon).", "rev-vdW-DF2 single point on a slab, with a search for lower electronic states, 3 runs (96 to 138 atoms): 40 to 200 s each on 16 vCPUs (AMD EPYC, Intel Xeon).", "r²SCAN+rVV10 single point on a slab, with a search for lower electronic states, 2 runs (96 to 138 atoms): 136 to 147 s each on 16 vCPUs (AMD EPYC, Intel Xeon).", "optB88-vdW single point on a slab, with a search for lower electronic states, 2 runs (96 to 138 atoms): 31 to 115 s each on 16 vCPUs (AMD EPYC, Intel Xeon).", "RPBE single point on a slab, with a search for lower electronic states, 2 runs (96 to 138 atoms): 27 to 54 s each on 16 vCPUs (AMD EPYC).", "rev-vdW-DF2 force constants of an adsorbate by finite differences in the DFT code, 7 runs (138 atoms): 858 to 2,674 s each on 16 vCPUs (AMD EPYC, Intel Xeon)."]}